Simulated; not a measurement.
{"formula": "Cu3CoO6", "space_group": "Cmmm", "property": "a calculation that gave no result", "of": {"calculation": "the spins' linear response", "settings": {"transition": "Curie", "functional": "r2SCAN"}}, "method": {"name": "the spins' linear response, for the crystal as relaxed in r²SCAN+U (U = 2.3 eV on Co)", "program": "dft"}, "notes": ["The remaining notes are on the crystal's structure and ground state.", "r²SCAN+U can choose the wrong magnetic order, or give one to a crystal that really has none."], "caution": "The crystal's structure or ground state is in some doubt; see the notes after the results.", "structure": {"cell": {"a": 6.942, "b": 9.499, "c": 2.959}, "sites": [["Cu", "2a", 0, 0, 0], ["Cu", "4f", 0.25, 0.25, 0.5], ["Co", "2b", 0.5, 0, 0], ["O", "4j", 0, 0.365, 0.5], ["O", "8p", 0.1909, 0.1279, 0]], "relaxed_in": "r²SCAN+U (U = 2.3 eV on Co)", "starting_structure": "a calculated one from the Alexandria database"}, "ground_state": {"method": "r²SCAN+U", "program": "dft", "energy_above_hull_meV_per_atom": 87, "magnetic_order": "ferrimagnetic"}, "notes_on_the_results": {"notes": ["The calculation in r²SCAN gave no ordering temperature. The response leaves out the U with which the crystal was relaxed. The response couldn't be completed, as happens where a moment dies on the finer mesh or the state is unstable, so there are no values.", "The remaining notes are on the crystal's structure and ground state.", "One compound that might be among its lowest competing phases, Cu₅Co₁₉O₃₂ (structure by analogy, space group R3m, with 56 atoms in its primitive cell), went uncalculated, so the energy above the hull may be too low.", "The crystal comes out as a metal with its U, which suits insulators: a U favours moments, and an order of charges or orbitals that would open a gap can be missed."]}, "run_times": {"this_calculation": ["r²SCAN single point (10 atoms, 144 k-points, spin-polarised, light settings): 41 s on 4 vCPUs (Intel Xeon).", "r²SCAN single point with exchange couplings, stopped by an error (10 atoms, 1,377 k-points, spin-polarised): 5.5 min on 16 vCPUs (Intel Xeon).", "Together these used 91 vCPU-minutes."]}}